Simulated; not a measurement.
{"formula": "RuZn8", "space_group": "I4/mmm", "property": "magnetic ground state among collinear orders", "method": {"name": "r²SCAN", "program": "dft", "known_error": "On metals with no moment on V to Ni or in an f shell in our tests, it told rightly whether a magnet has a net moment or is an antiferromagnet in 4 of 7, gave moments to 7 of 18 that have no magnetic order, and made weak magnets' moments several times too large. Its competing phases and elements may have used any of our builds. Put on one zero, their energies agreed within 0.13 meV per atom in nine of ten, but about one magnetic run in fifty ended in another state."}, "notes": ["The moments are spins alone, and a site's is that within a sphere whose radius is about 0.4 of its atom's shortest bond."], "caution": "Some of these results are doubtful; see the notes after them.", "structure": {"cell": {"a": 8.309, "c": 3.592}, "sites": [["Ru", "2a", 0, 0, 0], ["Zn", "8h", 0.3343, 0.3343, 0], ["Zn", "8i", 0.3322, 0, 0]], "relaxed_in": "r²SCAN", "starting_structure": "a calculated one from the Alexandria database"}, "values": {"magnetic_order": "antiferromagnetic", "kind_of_order_is_decided_in_this_method": false, "net_moment_μB_per_formula_unit": 0.0, "site_moments_μB": {"Ru": [0.42, -0.42]}, "list_of_orders": [{"order": "the ground state's order (spins opposed in all of the Ru–Ru pairs at 6.13 Å)", "energy_meV_per_magnetic_atom": -8.6}, {"order": "spins opposed in half of the Ru–Ru pairs at 6.13 Å", "energy_meV_per_magnetic_atom": -7.5}, {"order": "parallel spins", "energy_meV_per_magnetic_atom": 0}, {"order": "no moments", "energy_meV_per_magnetic_atom": 4.0}]}, "ground_state": {"method": "r²SCAN", "program": "dft", "energy_above_hull_meV_per_atom": 98}, "notes_on_the_results": {"notes": ["By their coarse meshes of k-points, the list's energies can be several meV off.", "The magnetic order is undecided, since the lowest states are too close to rank with confidence. One of them has a net moment of 0.4 μB per formula unit, and the values are for another. Spins are parallel out to 3.59 Å, and opposed in all of the Ru–Ru pairs at 6.14 Å and in none at 7.18 Å. The spins form alternating (100) layers, 4.2 Å apart. DFT often gives a metal weak moments that the real one lacks, so this one's may not be real.", "This is the lowest state found from seven collinear starts. The list's distances and energies, per Ru, are from rougher runs with fewer k-points, on the structure relaxed from parallel spins. With the two compared states relaxed and with the full k-points, this state lies 3.0 meV per Ru below parallel spins.", "The ground state leaves out spin–orbit coupling, which is strong on Ru, and can change or remove the moments, and with them the order and any gap."]}}